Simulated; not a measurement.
{"subject": "A step of wet etching: the Si–O bond of Si(OH)–O at a corner of the cube Si₈O₁₂, whose other corners bear H, attacked in water by H₃PO₄, with 3 further water molecules", "context": "The cluster is a free molecule that stands for one site of SiO₂, with no lattice to hold it. The etchant is met in hot phosphoric acid. Clusters and etchants are crossed systematically, so this needn't be a workable etch, and one step's rate isn't a film's etch rate.", "cluster_smiles": "O[Si:1]12O[SiH]3O[SiH]4O[SiH]5O[SiH](O3)O[SiH](O[SiH](O5)O[SiH](O4)O1)[O:2]2", "etchant_smiles": "[OH:3]P(O)(O)=O", "numbered_atoms": "1 is the centre, 2 leaves it, and 3 or an atom like it attacks. Protons on N, O, S and halogens are free to move, so the names are of the starting forms.", "total_charge": 0, "method": {"search": "A learned potential (OrbMol-v2), with a correction for the solvent that we fitted to DFT, searched at random for the complexes, intermediates and saddles, with protons passing directly or by way of the other molecules. It kept only paths on which the named etchant breaks the named bond, though a water may bind the centre too, and which leave the cluster's other bonds whole. So an attack by another of the molecules, on another bond or on a capping group may be faster. Most of that search ran on a quicker network that we taught to copy the potential, which then refined the lowest. All structures are closed shells, so no path by way of radicals, or of the solid's own electrons and holes, was searched.", "structures_and_vibrations": "B3LYP-D4 in PySCF, in a C-PCM continuum of water with SMD's radii (but at least 2 Å for metals), then converged the lowest candidates, followed each saddle downhill to both its ends by relaxations in short steps, and gave the vibrations, by differences of its forces. Its basis is def2-SVP on H to F, and def2-TZVP on heavier atoms without the main groups' f functions, with diffuse functions on N, chalcogens and halogens. Every structure, vibration and energy here is from DFT or beyond. ", "energies": "Final energies are single points by PySCF, in the def2-TZVPD basis with density fitting, in SMD's continuum of water at 25 °C, with SMD18's radii for Br and I and at least 2 Å for each metal. Elements past Kr have def2's scalar-relativistic core potentials, and there is no other relativity, no spin–orbit coupling and no counterpoise correction. The second continuum is C-PCM, with 1.2 times the van der Waals radii (1.32 Å for H, and at least 2.4 Å for metals) and no surface tensions. The values in a vacuum are on the same structures. There most ions with two or more negative charges don't bind their last electrons, which only the basis holds in.", "charges_and_bond_orders": "Charges, Wiberg's bond orders (both in intrinsic atomic orbitals) and frontier levels are ωB97M-V's in SMD. Atoms are numbered by their lines in that point's own structure, and angles are in degrees.", "free_energies": "A free energy adds to each method's energy the zero-point and thermal terms of a rigid rotor and harmonic oscillator, with Grimme's free-rotor entropy for soft modes, at 1 mol/L. Each state is the lowest arrangement that was found for it, with no symmetry number or entropy of conformers, so values are for one bond. Changes of conformer and of hydrogen bonds, the moves of protons away from an intermediate's centre or within the reactants' and products' complexes, and a metal's uptake of water are all taken to be fast.", "barriers_and_rates": "The barrier is the largest rise in free energy along the path, from the separate reactants, their complex, or any intermediate that is reached before that rise's top. B3LYP-D4, with estimated thermal terms, judges which minima off the path are so reached. But where such a minimum seemed deep enough to raise the barrier, and its way in lay within about 30 kJ/mol of that top, ωB97M-V at 25 °C settles it for all methods. Every method's barrier is along the path that is lowest by ωB97M-V, which needn't be its own lowest. Rates are Eyring's, with no tunnelling or recrossing. The continuum is that of pure water at 25 °C at every temperature, which is a rough stand-in for a hot or concentrated bath, and its own entropy is counted in the energy. Bringing molecules together costs a gas's entropy here, so a barrier from the separate reactants probably grows too fast with temperature, by roughly 15 kJ/mol in 100 K, and these rates give no reliable activation energy."}, "known_errors": "These calculations missed their check against measurements, in every method. On 31 measured rates of molecules in water, ωB97M-V's barriers are 13 kJ/mol (17%) off on average, which is over a hundredfold in rate. It orders 49 of 53 clearly different pairs of molecules' rates rightly, but its differences are about as far off as the measured ones are large. Against 19 etch rates of Si, Ge and their compounds, each taken as one site's barrier, it's 27 kJ/mol (30%) off, and orders only 16 of 21 clear pairs rightly, so it doesn't predict selectivities. Its 22 activation energies are 30 kJ/mol (51%) too low on average. No molecule tested an oxidation, fluoride's attack on Si, or any bond of Si or Ge but Si–O, and nothing tested HfO₂, ZrO₂, a low-k film or any III–V compound but AlN. For Si–O bonds, ωB97M-V's barriers are 13 kJ/mol (19%) too high on average for four methylsiloxanes with H₃O⁺ and OH⁻, but 30 (30%) too low against six etch rates of silica. In our own tests, three new searches in place of the one, with an earlier and less thorough way of following them up, moved 102 barriers by 4 kJ/mol (6%) on average, 13 of them by over 10, and by at most 26. Converging and vibrating the structures again in a triple-zeta basis on every atom moved 21 smaller cases' barriers by 1.2 kJ/mol (1.4%) on average, and by at most 4. The forces leave out the grid's response. Adding it, on a finer grid, moved 34 structures' free energies by 0.3 kJ/mol on average (0.4% of a typical barrier), and by at most 3.", "separate_reactants": {"about": "The zero of every level is the cluster alone at 1 mol/L, and the etchant together with its waters at 1 mol/L, each in the continuum.", "cluster": {"centre": "Si2", "centre's_charge": 1.97, "centre's_neighbours": [{"atoms": "Si2–O21", "group": "O(Si), which leaves", "length_ang": 1.622, "bond_order": 0.72, "charge": -1.01, "hydrogen_bonds_accepted": 0}, {"atoms": "Si2–O1", "group": "OH", "length_ang": 1.62, "bond_order": 0.79, "charge": -0.9, "hydrogen_bonds_accepted": 0, "angle_from_the_leaving_atom": 106}, {"atoms": "Si2–O3", "group": "O(Si)", "length_ang": 1.626, "bond_order": 0.71, "charge": -1.01, "hydrogen_bonds_accepted": 0, "angle_from_the_leaving_atom": 110}, {"atoms": "Si2–O20", "group": "O(Si)", "length_ang": 1.626, "bond_order": 0.71, "charge": -1.01, "hydrogen_bonds_accepted": 0, "angle_from_the_leaving_atom": 110}], "highest_filled_eV": -11.339, "lowest_empty_eV": 0.742}, "etchant_with_its_waters": {"molecules": "H₃PO₄ + 3 H₂O", "highest_filled_eV": -11.023, "imaginary_modes_counted_as_real_per_cm": ["14i"]}}, "mechanism": "associative: the centre takes a new group, and the bond breaks afterwards", "lowest_path_found": [{"point": "the reactants' complex", "molecules": "Si₈H₈O₁₃ + H₃PO₄ + 3 H₂O", "free_energy_at_25_C_kJ_per_mol": {"ωB97M-V": 14.4, "PBE0-D3(BJ)": 10.1, "r²SCAN-D4": 9.3, "LC-ωPBE-D3(BJ)": 10.9, "ωB97M-V in C-PCM": 23.9}, "energy_without_thermal_terms_by_ωB97M-V_kJ_per_mol": -51.4, "centre": "Si2", "centre's_charge": 1.95, "centre's_neighbours": [{"atoms": "Si2–O21", "group": "O(Si), which leaves", "length_ang": 1.63, "bond_order": 0.71, "charge": -1.01, "hydrogen_bonds_accepted": 0}, {"atoms": "Si2–O1", "group": "OH", "length_ang": 1.612, "bond_order": 0.81, "charge": -0.93, "hydrogen_bonds_accepted": 0, "angle_from_the_leaving_atom": 109}, {"atoms": "Si2–O3", "group": "O(Si)", "length_ang": 1.627, "bond_order": 0.7, "charge": -1.01, "hydrogen_bonds_accepted": 0, "angle_from_the_leaving_atom": 109}, {"atoms": "Si2–O20", "group": "O(Si)", "length_ang": 1.626, "bond_order": 0.7, "charge": -1.01, "hydrogen_bonds_accepted": 0, "angle_from_the_leaving_atom": 108}]}, {"point": "saddle 1", "what": "Between the two ends of its descents, Si2–O26 forms.", "unstable_mode_per_cm": "88i", "that_mode_mostly_changes": ["Si2–O26"], "free_energy_at_25_C_kJ_per_mol": {"ωB97M-V": 63.7, "PBE0-D3(BJ)": 62.9, "r²SCAN-D4": 59.3, "LC-ωPBE-D3(BJ)": 62.4, "ωB97M-V in C-PCM": 57.8}, "energy_without_thermal_terms_by_ωB97M-V_kJ_per_mol": -11.5, "centre": "Si2", "centre's_charge": 1.9, "centre's_neighbours": [{"atoms": "Si2–O21", "group": "O(Si), which leaves", "length_ang": 1.693, "bond_order": 0.61, "charge": -1.02, "hydrogen_bonds_accepted": 0}, {"atoms": "Si2–O1", "group": "OH", "length_ang": 1.657, "bond_order": 0.72, "charge": -0.86, "hydrogen_bonds_accepted": 1, "angle_from_the_leaving_atom": 96}, {"atoms": "Si2–O3", "group": "O(Si)", "length_ang": 1.643, "bond_order": 0.68, "charge": -1.0, "hydrogen_bonds_accepted": 0, "angle_from_the_leaving_atom": 98}, {"atoms": "Si2–O20", "group": "O(Si)", "length_ang": 1.635, "bond_order": 0.69, "charge": -1.0, "hydrogen_bonds_accepted": 0, "angle_from_the_leaving_atom": 99}, {"atoms": "Si2–O26", "group": "O(P)", "length_ang": 2.123, "bond_order": 0.28, "charge": -0.98, "hydrogen_bonds_accepted": 0, "angle_from_the_leaving_atom": 175}]}, {"point": "intermediate 1", "what": "an adduct", "molecules": "Si₈H₁₁PO₁₇ + 3 H₂O", "free_energy_at_25_C_kJ_per_mol": {"ωB97M-V": 61.0, "PBE0-D3(BJ)": 58.2, "r²SCAN-D4": 54.7, "LC-ωPBE-D3(BJ)": 57.4, "ωB97M-V in C-PCM": 54.8}, "energy_without_thermal_terms_by_ωB97M-V_kJ_per_mol": -12.3, "centre": "Si2", "centre's_charge": 1.89, "centre's_neighbours": [{"atoms": "Si2–O21", "group": "O(Si), which leaves", "length_ang": 1.718, "bond_order": 0.58, "charge": -1.02, "hydrogen_bonds_accepted": 0}, {"atoms": "Si2–O1", "group": "OH", "length_ang": 1.669, "bond_order": 0.71, "charge": -0.86, "hydrogen_bonds_accepted": 1, "angle_from_the_leaving_atom": 93}, {"atoms": "Si2–O3", "group": "O(Si)", "length_ang": 1.657, "bond_order": 0.66, "charge": -1.0, "hydrogen_bonds_accepted": 0, "angle_from_the_leaving_atom": 95}, {"atoms": "Si2–O20", "group": "O(Si)", "length_ang": 1.647, "bond_order": 0.67, "charge": -1.01, "hydrogen_bonds_accepted": 0, "angle_from_the_leaving_atom": 96}, {"atoms": "Si2–O26", "group": "O(P)", "length_ang": 1.943, "bond_order": 0.38, "charge": -0.96, "hydrogen_bonds_accepted": 0, "angle_from_the_leaving_atom": 174}]}, {"point": "saddle 2", "what": "Between the two ends of its descents, Si2–O21 breaks, H43 moves from O28 to O21 and H46 moves from O29 to O28.", "unstable_mode_per_cm": "672i", "that_mode_mostly_changes": ["O21–H43", "O28–H43"], "free_energy_at_25_C_kJ_per_mol": {"ωB97M-V": 81.2, "PBE0-D3(BJ)": 80.6, "r²SCAN-D4": 73.7, "LC-ωPBE-D3(BJ)": 75.1, "ωB97M-V in C-PCM": 83.8}, "energy_without_thermal_terms_by_ωB97M-V_kJ_per_mol": 16.0, "centre": "Si2", "centre's_charge": 1.88, "centre's_neighbours": [{"atoms": "Si2–O21", "group": "OH(Si), which leaves", "length_ang": 1.965, "bond_order": 0.37, "charge": -0.91, "hydrogen_bonds_accepted": 0}, {"atoms": "Si2–O1", "group": "OH", "length_ang": 1.648, "bond_order": 0.77, "charge": -0.89, "hydrogen_bonds_accepted": 0, "angle_from_the_leaving_atom": 87}, {"atoms": "Si2–O3", "group": "O(Si)", "length_ang": 1.646, "bond_order": 0.67, "charge": -1.01, "hydrogen_bonds_accepted": 0, "angle_from_the_leaving_atom": 87}, {"atoms": "Si2–O20", "group": "O(Si)", "length_ang": 1.634, "bond_order": 0.68, "charge": -1.01, "hydrogen_bonds_accepted": 0, "angle_from_the_leaving_atom": 90}, {"atoms": "Si2–O26", "group": "O(P)", "length_ang": 1.769, "bond_order": 0.51, "charge": -0.97, "hydrogen_bonds_accepted": 0, "angle_from_the_leaving_atom": 176}], "other_changing_bonds": [{"atoms": "O21–H43", "length_ang": 1.205, "bond_order": 0.42}, {"atoms": "O28–H43", "length_ang": 1.223, "bond_order": 0.41}]}, {"point": "the products' complex", "molecules": "Si₈H₁₁PO₁₇ + 3 H₂O", "free_energy_at_25_C_kJ_per_mol": {"ωB97M-V": 26.1, "PBE0-D3(BJ)": 19.9, "r²SCAN-D4": 18.0, "LC-ωPBE-D3(BJ)": 23.6, "ωB97M-V in C-PCM": 22.6}, "energy_without_thermal_terms_by_ωB97M-V_kJ_per_mol": -39.8, "centre": "Si2", "centre's_charge": 1.96, "centre's_neighbours": [{"atoms": "Si2–O21", "group": "OH(Si), which leaves", "length_ang": 4.24, "bond_order": 0, "charge": -0.9, "hydrogen_bonds_accepted": 1}, {"atoms": "Si2–O1", "group": "OH", "length_ang": 1.617, "bond_order": 0.8, "charge": -0.91, "hydrogen_bonds_accepted": 0}, {"atoms": "Si2–O3", "group": "O(Si)", "length_ang": 1.616, "bond_order": 0.72, "charge": -1.01, "hydrogen_bonds_accepted": 0}, {"atoms": "Si2–O20", "group": "O(Si)", "length_ang": 1.619, "bond_order": 0.73, "charge": -1.0, "hydrogen_bonds_accepted": 0}, {"atoms": "Si2–O26", "group": "O(P)", "length_ang": 1.638, "bond_order": 0.67, "charge": -0.97, "hydrogen_bonds_accepted": 0}]}], "barrier": {"at_25_C_kJ_per_mol": {"ωB97M-V": 81.2, "PBE0-D3(BJ)": 80.6, "r²SCAN-D4": 73.7, "LC-ωPBE-D3(BJ)": 75.1, "ωB97M-V in C-PCM": 83.8}, "range_over_the_methods_kJ_per_mol": 10.1, "that_range_as_percent_of_ωB97M-V's_barrier": 12, "by_ωB97M-V_it_runs": "from the separate reactants to saddle 2", "its_parts_by_ωB97M-V_kJ_per_mol": {"energy_in_a_vacuum": -57.4, "the_continuum": 73.4, "zero_point_energy": 1.4, "thermal_enthalpy": -2.6, "minus_T_times_entropy": 66.4}, "the_same_rise_by_the_structures'_B3LYP-D4_kJ_per_mol": 74.4}, "rates": [{"celsius": 25, "barrier_by_ωB97M-V_kJ_per_mol": 81.2, "log10_of_the_rate_per_second_with_1_mol_per_L_of_etchant": {"ωB97M-V": -1.4, "PBE0-D3(BJ)": -1.3, "r²SCAN-D4": -0.1, "LC-ωPBE-D3(BJ)": -0.4, "ωB97M-V in C-PCM": -1.9}, "log10_of_the_dilute_rate_constant_from_the_separate_reactants_by_ωB97M-V_L_per_mol_s": -1.4}, {"celsius": 80, "barrier_by_ωB97M-V_kJ_per_mol": 93.5, "log10_of_the_rate_per_second_with_1_mol_per_L_of_etchant": {"ωB97M-V": -1.0, "PBE0-D3(BJ)": -0.9, "r²SCAN-D4": 0.1, "LC-ωPBE-D3(BJ)": -0.1, "ωB97M-V in C-PCM": -1.3}}, {"celsius": 160, "barrier_by_ωB97M-V_kJ_per_mol": 111.3, "log10_of_the_rate_per_second_with_1_mol_per_L_of_etchant": {"ωB97M-V": -0.5, "PBE0-D3(BJ)": -0.4, "r²SCAN-D4": 0.4, "LC-ωPBE-D3(BJ)": 0.3, "ωB97M-V in C-PCM": -0.8}}], "net_reaction": {"about": "That bond's reaction with the neutral reagent, between separate molecules in the continuum with no explicit water, each at 1 mol/L but for water, which is pure. Against eight measured equilibria, ωB97M-V's net reactions are 28 kJ/mol (109%) too favourable for the four in which HF replaces a borate's OH, and 6 (47%) off on average for the rest.", "smiles": "O=P(O)(O)O + O[Si]12O[SiH]3O[SiH]4O[SiH]5O[SiH](O3)O[SiH](O[SiH](O5)O[SiH](O4)O1)O2 >> O=P(O)(O)O[Si]1(O)O[SiH]2O[SiH]3O[SiH](O)O[SiH]4O[SiH](O3)O[SiH](O2)O[SiH](O4)O1", "free_energy_at_25_C_kJ_per_mol": {"ωB97M-V": 27.2, "PBE0-D3(BJ)": 20.6, "r²SCAN-D4": 21.9, "LC-ωPBE-D3(BJ)": 24.0, "ωB97M-V in C-PCM": 28.9}, "energy_without_thermal_terms_by_ωB97M-V_kJ_per_mol": -25.5}, "other_saddles_or_held_points": {"about": "These are the structures' own B3LYP-D4 energies, with no thermal terms, above the reactants' complex. None is on the paths above.", "list": [{"between": ["the reactants' complex", "an adduct"], "is_a_saddle": true, "energy_kJ_per_mol": 66.5, "changing_bonds_ang": ["O–H 1.21", "Si–O 1.88", "O–H 1.22"]}, {"between": ["the products' complex", "an adduct"], "is_a_saddle": true, "energy_kJ_per_mol": 86.2, "changing_bonds_ang": ["O–H 1.43", "Si–O 2.01", "O–H 1.14", "O–H 1.28", "O–H 1.06", "O–H 1.06", "O–H 1.43"]}]}, "starts_in_the_search": 11435, "series": ["SiOH with three bridges to a siloxane cage, in which what changes is the cage", "Si(OH)–O at a corner of the cube Si₈O₁₂, whose other corners bear H with each etchant"], "structures_ang": {"the separate cluster": ["O -2.585 -3.057 -1.117", "Si -1.547 -1.897 -0.668", "O -1.271 -1.941 0.934", "Si -0.601 -1.269 2.260", "O 1.021 -1.266 2.093", "Si 2.337 -0.847 1.224", "O 2.424 0.780 1.140", "Si 1.728 2.200 0.742", "O 0.303 2.332 1.523", "Si -1.209 1.779 1.781", "O -1.126 0.269 2.392", "O -2.009 1.737 0.360", "Si -2.156 1.140 -1.150", "O -0.839 1.555 -2.018", "Si 0.783 1.553 -2.188", "O 1.457 2.229 -0.866", "O 1.303 0.013 -2.320", "Si 1.389 -1.495 -1.704", "O 2.191 -1.449 -0.285", "O -0.125 -2.044 -1.441", "O -2.243 -0.487 -1.066", "H -2.368 -3.989 -0.963", "H -0.978 -2.028 3.448", "H 3.540 -1.378 1.857", "H 2.606 3.305 1.117", "H -1.906 2.657 2.717", "H -3.359 1.670 -1.784", "H 1.159 2.307 -3.380", "H 2.081 -2.377 -2.639"], "the reactants' complex": ["O -0.205 -3.660 0.541", "Si -0.720 -2.399 -0.322", "O 0.540 -1.524 -0.862", "Si 1.262 -0.303 -1.645", "O 0.874 1.109 -0.896", "Si -0.429 2.035 -0.520", "O -1.245 2.387 -1.883", "Si -2.206 2.006 -3.144", "O -1.389 1.012 -4.148", "Si -0.496 -0.350 -4.259", "O 0.724 -0.260 -3.181", "O -1.435 -1.635 -3.906", "Si -2.429 -2.434 -2.890", "O -3.597 -1.417 -2.383", "Si -4.165 -0.021 -1.762", "O -3.531 1.231 -2.596", "O -3.708 0.103 -0.200", "Si -2.429 -0.010 0.815", "O -1.398 1.211 0.492", "O -1.697 -1.434 0.548", "O -1.568 -2.950 -1.601", "O 0.720 -0.534 2.317", "P 1.969 -1.455 2.503", "O 3.077 -0.993 1.491", "O 2.536 -1.238 3.959", "O 1.625 -2.886 2.305", "O 0.876 1.835 3.317", "O 3.225 1.529 0.892", "O 3.369 1.251 4.379", "H 0.484 -3.449 1.232", "H 2.713 -0.456 -1.630", "H 0.041 3.259 0.124", "H -2.598 3.218 -3.858", "H 0.039 -0.480 -5.611", "H -3.021 -3.581 -3.572", "H -5.622 0.012 -1.854", "H -2.890 0.082 2.197", "H 0.774 0.427 2.659", "H 3.600 1.492 5.290", "H 1.772 1.809 3.724", "H 2.892 -0.320 4.152", "H 0.895 2.573 2.689", "H 3.150 0.004 1.301", "H 3.000 2.065 1.669", "H 2.476 1.648 0.280", "H 4.142 1.492 3.843"], "saddle 1": ["O -0.833 1.596 -2.173", "Si -0.323 0.360 -1.194", "O -1.280 -0.961 -1.000", "Si -1.665 -2.237 -0.090", "O -1.059 -1.981 1.429", "Si 0.315 -2.163 2.326", "O 1.157 -3.438 1.779", "Si 2.241 -4.121 0.766", "O 1.451 -4.593 -0.582", "Si 0.261 -4.145 -1.611", "O -0.989 -3.577 -0.720", "O 0.805 -2.966 -2.588", "Si 1.637 -1.565 -2.783", "O 3.010 -1.674 -1.893", "Si 3.718 -1.631 -0.429", "O 3.369 -3.014 0.371", "O 3.136 -0.368 0.423", "Si 1.826 0.305 1.134", "O 1.190 -0.802 2.161", "O 0.727 0.687 0.015", "O 0.762 -0.303 -2.312", "O -0.788 2.116 2.267", "P -2.032 1.563 1.503", "O -3.250 2.506 1.711", "O -2.474 0.295 2.330", "O -1.764 1.286 0.060", "O 0.445 3.997 1.057", "O -3.369 4.486 0.134", "O -1.050 4.134 -1.212", "H -0.396 1.580 -3.039", "H -3.112 -2.409 0.013", "H -0.056 -2.356 3.725", "H 2.872 -5.272 1.404", "H -0.169 -5.299 -2.395", "H 2.008 -1.440 -4.194", "H 5.166 -1.504 -0.573", "H 2.251 1.485 1.879", "H -4.124 4.415 -0.470", "H -3.317 3.316 1.065", "H -1.981 -0.532 2.128", "H 0.372 4.842 1.528", "H -0.996 3.224 -1.599", "H -0.282 2.883 1.799", "H -2.560 4.404 -0.438", "H -0.053 4.124 0.208", "H -0.794 4.744 -1.920"], "intermediate 1": ["O -0.839 1.618 -2.159", "Si -0.396 0.399 -1.108", "O -1.323 -0.966 -0.955", "Si -1.670 -2.256 -0.056", "O -1.044 -2.000 1.458", "Si 0.335 -2.197 2.343", "O 1.176 -3.462 1.769", "Si 2.255 -4.130 0.741", "O 1.457 -4.593 -0.605", "Si 0.255 -4.134 -1.615", "O -0.987 -3.586 -0.700", "O 0.780 -2.941 -2.582", "Si 1.583 -1.516 -2.749", "O 2.975 -1.638 -1.886", "Si 3.707 -1.619 -0.435", "O 3.377 -3.016 0.350", "O 3.142 -0.372 0.451", "Si 1.829 0.287 1.172", "O 1.208 -0.832 2.199", "O 0.719 0.675 0.072", "O 0.702 -0.281 -2.241", "O -0.816 2.152 2.249", "P -2.024 1.558 1.473", "O -3.271 2.464 1.607", "O -2.459 0.283 2.283", "O -1.705 1.273 0.032", "O 0.442 3.992 1.046", "O -3.351 4.475 0.098", "O -1.027 4.152 -1.229", "H -0.367 1.554 -3.003", "H -3.112 -2.457 0.072", "H -0.026 -2.417 3.741", "H 2.895 -5.285 1.364", "H -0.180 -5.281 -2.409", "H 1.938 -1.362 -4.163", "H 5.153 -1.488 -0.601", "H 2.256 1.459 1.932", "H -4.101 4.426 -0.516", "H -3.321 3.300 0.978", "H -1.933 -0.535 2.121", "H 0.384 4.839 1.515", "H -0.975 3.243 -1.625", "H -0.293 2.915 1.775", "H -2.535 4.407 -0.467", "H -0.046 4.127 0.192", "H -0.769 4.769 -1.930"], "saddle 2": ["O -2.524 -1.248 -1.478", "Si -1.101 -0.614 -0.940", "O -0.457 -1.033 0.516", "Si 0.549 -0.784 1.751", "O 1.996 -0.280 1.179", "Si 2.865 0.695 0.213", "O 2.775 2.225 0.761", "Si 1.937 3.443 1.450", "O 0.976 2.835 2.618", "Si -0.364 1.963 2.958", "O -0.043 0.382 2.733", "O -1.556 2.425 1.944", "Si -2.189 2.284 0.440", "O -1.300 3.171 -0.592", "Si 0.106 3.873 -1.028", "O 1.007 4.145 0.306", "O 0.919 2.848 -2.009", "Si 1.026 1.232 -2.237", "O 2.244 0.634 -1.308", "O -0.385 0.609 -1.751", "O -2.191 0.688 0.049", "O 0.343 -3.997 -2.796", "P 0.213 -3.287 -1.373", "O 1.655 -3.239 -0.750", "O -0.708 -4.000 -0.449", "O -0.195 -1.864 -1.803", "O 3.405 -1.912 -2.153", "O -3.344 -0.743 1.634", "O -2.488 -3.189 1.452", "H -3.321 -0.750 -1.247", "H 0.724 -2.012 2.523", "H 4.256 0.253 0.173", "H 2.854 4.426 2.020", "H -0.765 2.198 4.342", "H -3.561 2.794 0.459", "H -0.147 5.135 -1.719", "H 1.327 0.941 -3.637", "H 0.595 -4.936 -2.753", "H 2.342 -2.737 -1.303", "H 3.404 -2.178 -3.086", "H -3.219 -3.817 1.345", "H 3.090 -0.989 -2.150", "H -2.770 0.006 0.857", "H -3.146 -0.469 2.546", "H -1.833 -3.428 0.749", "H -3.003 -1.698 1.544"]}, "run_times": ["search by a learned potential (OrbMol-v2) plus a model of solvation (46 atoms): 1,336 s on 32 vCPUs (AMD EPYC).", "convergence of saddles, with the descents to their ends, by B3LYP-D4 in C-PCM water, in PySCF, 5 runs (46 atoms): 3,858 to 6,568 s each on 32 vCPUs (AMD EPYC).", "relaxation of the lowest candidates by B3LYP-D4 in C-PCM water, in PySCF, 6 runs (29 to 46 atoms): 501 to 3,876 s each on 32 vCPUs (AMD EPYC, Intel Xeon).", "vibrations by B3LYP-D4 in C-PCM water, in PySCF, 35 runs (29 to 46 atoms): 735 to 3,792 s each on 32 vCPUs (AMD EPYC, Intel Xeon).", "def2-TZVPD single points in PySCF, in four functionals in SMD water, and in ωB97M-V also in C-PCM and a vacuum, 11 runs (37 to 46 atoms): 1,511 to 1,987 s each on 32 vCPUs (AMD EPYC, Intel Xeon).", "search by a learned potential (OrbMol-v2) plus a model of solvation, 4 runs (17 to 37 atoms): 300 to 1,595 s each on 16 vCPUs (AMD EPYC, Intel Xeon).", "relaxation of the lowest candidates by B3LYP-D4 in C-PCM water, in PySCF, 3 runs (8 to 17 atoms): 66 to 276 s each on 4 vCPUs (AMD EPYC, Intel Xeon).", "vibrations by B3LYP-D4 in C-PCM water, in PySCF, 2 runs (17 atoms): 212 to 213 s each on 16 vCPUs (AMD EPYC).", "def2-TZVPD single points in PySCF, in four functionals in SMD water, and in ωB97M-V also in C-PCM and a vacuum, 3 runs (8 to 17 atoms): 177 to 293 s each on 4 vCPUs (AMD EPYC, Intel Xeon).", "search by a learned potential (OrbMol-v2) plus a model of solvation (8 atoms): 161 s on 4 vCPUs (AMD EPYC).", "vibrations by B3LYP-D4 in C-PCM water, in PySCF (8 atoms): 79 s on 4 vCPUs (AMD EPYC).", "def2-TZVPD single points in PySCF, in four functionals in SMD water, and in ωB97M-V also in C-PCM and a vacuum (29 atoms): 876 s on 16 vCPUs (Intel Xeon)."]}